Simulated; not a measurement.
{"formula": "Cu0.492Al0.508", "space_group": "Fm-3m", "property": "random alloy", "of": {"alloy": "Cu1-xAlx", "x": 0.508}, "method": {"name": "r²SCAN on a special quasirandom cell of 63 atoms, at 0 K and without the entropy of mixing", "program": "The DFT code, and icet 4.0 for the arrangement", "known_error": "In our tests on six alloys of two metals, the mixing energy missed the measured or fitted one by 17 meV per atom on average, and by 48 in Cu–Au."}, "notes": ["Neither end member was found to have moments, and the cell was calculated without spin.", "The distances are means over each shared site's 12 nearest atoms.", "The formation energy is relative to fcc Al and fcc Cu.", "Our list of phases has no other structure of this formula, so none was compared."], "structure": {"cell": {"a": 3.763}, "sites": [[{"Cu": 0.492, "Al": 0.508}, "4a", 0, 0, 0]], "relaxed_in": "r²SCAN", "starting_structure": "one between the relaxed Cu and Al, both begun in the structure of Cu, which is a measured one from the Crystallography Open Database"}, "values": {"mixing_energy_meV_per_atom": -104.4, "interaction_parameter_eV_per_shared_site": -0.418, "formation_energy_eV_per_atom": -0.104, "density_g_per_cm3": 5.61, "volume_Å3_per_atom": 13.31, "volume_above_vegards_law_percent": -2.0, "mean_nearest_neighbour_distances_Å": {"Cu–Cu": 2.66, "Cu–Al": 2.63, "Al–Al": 2.73}}, "ground_state": {"method": "r²SCAN", "program": "dft", "energy_above_hull_meV_per_atom": 132}, "notes_on_the_results": {"notes": ["Among measured and predicted phases the hull is of CuAl (C2/m) and CuAl2 (Fm-3m), and lies 236 meV per atom below the end members in this structure, from which the mixing energy is taken.", "The mixing energy takes the end members on the cell's own k-points, and would be −104.2 meV per atom with them on their usual meshes. In our tests on small cells of metals, the k-points left errors of up to 4 meV per atom in the mixing energy.", "The structure is the supercell's average, in Cu's symmetry, and the atoms lie up to 0.25 Å from its sites. A learned potential took the relaxation's first steps, and DFT finished it."]}, "run_times": {"this_property": ["r²SCAN single point, 7 runs (1 atom): from 1 s (9×9×9 k-mesh, spin-polarised) to 17 s (9,072 k-points) on 4 vCPUs, summing to 41 s.", "r²SCAN single point (63 atoms, 144 k-points): 14 min on 16 vCPUs (Intel Xeon).", "r²SCAN relaxation, 6 runs (1 atom): from 1 s (13×13×13 k-mesh, 2 steps) to 5 s (18×18×18 k-mesh, 3 steps) on 4 vCPUs, summing to 20 s.", "r²SCAN relaxation (63 atoms, 60 k-points, 5 steps): 20 min on 16 vCPUs (Intel Xeon).", "r²SCAN single point with band energies, 2 runs (1 atom): 1 s (14×14×14 k-mesh, bands at 376 k-points) and 2 s (16×16×16 k-mesh, bands at 515 k-points) on 4 vCPUs.", "The learned potential PET-MAD, first guess at the structure, which DFT may not use (1 atom): 11 s on 4 vCPUs (Intel Xeon).", "The learned potential PET-MAD, relaxations of the shaken end members, with the choice of their supercell (63 atoms): 55 s on 4 vCPUs (AMD EPYC).", "icet and the learned potential PET-MAD, search for a special quasirandom structure, and its relaxation to start DFT from (63 atoms): 49 s on 4 vCPUs (AMD EPYC).", "Together these used 9.3 vCPU-hours.", "Its runs, timed or not, include those on its pure end members."]}}